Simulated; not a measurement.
{"formula": "Ti2Cr3Fe", "space_group": "R-3m", "property": "magnetic ground state among collinear orders", "method": {"name": "r²SCAN", "program": "dft", "known_error": "On metals of V to Ni other than oxides and halides in our tests, it told rightly whether a magnet has a net moment or is an antiferromagnet in 82 of 96, made strong magnets' net moments 14% too large on average, and gave moments to 13 of 22 that have no magnetic order. Its competing phases and elements may have used any of our builds. Put on one zero, their energies agreed within 0.13 meV per atom in nine of ten, but about one magnetic run in fifty ended in another state."}, "notes": ["The moments are spins alone, and a site's is that within a sphere whose radius is about 0.4 of its atom's shortest bond.", "The polarisation is averaged over about 0.1 eV.", "Moments that are too large can reverse the polarisation's sign, as they do in iron.", "r²SCAN puts the magnetic metals Cr, Fe and Co too low in energy beside many of their compounds, so one that has been made can seem unstable, most of all where that element is among its competing phases.", "In our tests r²SCAN made most magnetic metals' net moments too large, a few by over half. A weak moment can be several times too large, and even a large one may not be real."], "caution": "Some of these results are doubtful; see the notes after them.", "structure": {"cell": {"a": 4.779, "c": 12.159}, "sites": [["Ti", "6c", 0, 0, 0.3746], ["Cr", "9d", 0.5, 0, 0.5], ["Fe", "3a", 0, 0, 0]], "relaxed_in": "r²SCAN", "starting_structure": "a calculated one from the Alexandria database"}, "values": {"magnetic_order": "ferrimagnetic", "kind_of_order_is_decided_in_this_method": false, "net_moment_μB_per_formula_unit": 1.97, "magnetisation_T": 0.29, "site_moments_μB": {"Ti": -0.38, "Cr": [1.03, -1.09], "Fe": 2.08}, "spin_polarisation_at_fermi_level_percent": 34, "list_of_orders": [{"order": "parallel spins (0.2 to 0.9 μB on Cr)", "energy_meV_per_magnetic_atom": -1.8}, {"order": "parallel spins on Fe with Cr opposed (0.6 μB on Cr)", "energy_meV_per_magnetic_atom": -1.1}, {"order": "parallel spins (0.1 μB on Cr)", "energy_meV_per_magnetic_atom": 0}]}, "ground_state": {"method": "r²SCAN", "program": "dft", "energy_above_hull_meV_per_atom": 137}, "notes_on_the_results": {"notes": ["By their coarse meshes of k-points, the list's energies can be several meV off.", "The magnetic order is undecided, since the lowest states are too close to rank with confidence. One of them has a net moment of 1.6 μB per formula unit, and the values are for another. Spins are opposed in 2/3 of the Cr–Cr pairs at 2.39 Å and in 1/3 of the Cr–Fe pairs at 2.45 Å.", "This is the lowest state found from 17 collinear starts. The list's distances and energies, per Cr or Fe atom, are from rougher runs with fewer k-points, on the structure relaxed from parallel spins. With the two compared states relaxed and with the full k-points, this state lies 2.4 meV per Cr or Fe atom below the state whose large Cr and Fe spins are parallel. The list leaves out further states, from +8.8 up.", "In its magnetic order, a distortion strains the crystal by up to 2.5%, which is averaged out in the structure that is given."]}}